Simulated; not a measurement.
{"formula": "La2FeC4", "space_group": "Ibam", "property": "magnetic moments under pressure", "method": {"name": "r²SCAN, from cells of slightly less and more volume with the shape and atoms relaxed, at 0 K", "program": "dft", "known_error": "In our tests of r²SCAN on three strongly magnetic metals, the net moment's fall with pressure was within 12% of the measured one in two of them, but three times too small in YFe₂, and in 29 crystals whose d ln m/d ln V was 1 or more, another meta-GGA found no magnetic order in half, and typically differed by a factor of two in the rest."}, "notes": ["The remaining notes are on the crystal's structure and ground state.", "r²SCAN puts the magnetic metals Cr, Fe and Co too low in energy beside many of their compounds, so one that has been made can seem unstable, most of all where that element is among its competing phases.", "r²SCAN can give a metal moments that are too large, or that the real one lacks, and can choose the wrong order."], "structure": {"cell": {"a": 7.622, "b": 10.551, "c": 5.314}, "sites": [["La", "8j", 0.1677, 0.3554, 0], ["Fe", "4a", 0, 0, 0.25], ["C", "8j", 0.1624, 0.0795, 0], ["C", "8j", 0.1683, 0.6176, 0]], "relaxed_in": "r²SCAN", "starting_structure": "a calculated one, made by putting other elements into a structure from the Materials Project or the Crystallography Open Database and relaxing it with the learned potential PET-OMat"}, "values": {"log_moment_slope_with_log_volume": 2.28, "hydrostatic_bulk_modulus_GPa": 104}, "ground_state": {"method": "r²SCAN", "program": "dft", "energy_above_hull_meV_per_atom": 60, "magnetic_order": "antiferromagnetic"}, "notes_on_the_results": {"notes": ["With 2% less and more volume (steps of 0.02 in ln V), and the shape and atoms relaxed, in the same magnetic order, the pressure changes by +2.19 and −1.99 GPa, which is a bulk modulus of 104 GPa. Each 1% of volume changes a by 0.27%, b by 0.38% and c by 0.34%.", "The integral of the spin density's size, which is 0.38 μB per atom, changes by −4.84% when squeezed and by +4.30% when stretched, so d ln m/d ln V is 2.28."]}, "run_times": {"this_property": ["r²SCAN relaxation in a fixed cell, 6 runs (14 atoms, 576 k-points, spin-polarised): from 48 s (2 steps) to 3.8 min (5 steps) on 16 vCPUs, summing to 11 min."]}}